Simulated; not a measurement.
{"formula": "PbIn2SnCl6", "space_group": "R3", "property": "refractive index and optical absorption", "method": {"name": "r²SCAN with spin–orbit coupling, by independent particles, with the shift that would give HSE06's gap without the coupling, and without excitons, local fields or phonons", "program": "dft", "known_error": "In our tests it missed 15 measured gaps of compounds of Tl, Pb or Bi by 0.4 eV on average, mostly too low, and eight refractive indices were 4% too high."}, "notes": ["Each transition is smeared by 0.1 eV, which limits how well an onset is placed.", "If this is a halide perovskite, its gap with the coupling is far too narrow: in our tests by 0.5 eV with germanium, and in static cubic cells by 1.1 to 2.1 with tin and 1.5 with lead.", "The remaining notes are on the crystal's structure and ground state.", "Without spin–orbit coupling, the gap in r²SCAN+rVV10 of a halide of Tl or Pb is typically about 10% too narrow.", "With spin–orbit coupling a gap in r²SCAN+rVV10 is usually too narrow, so it needn't be nearer the real one than the gap without."], "caution": "The crystal's structure or ground state is in some doubt; see the notes after the results.", "structure": {"cell": {"a": 8.084, "c": 15.442}, "sites": [["Pb", "3a", 0, 0, 0], ["In", "3a", 0, 0, 0.259], ["In", "3a", 0, 0, 0.7598], ["Sn", "3a", 0, 0, 0.5031], ["Cl", "9b", 0.0643, 0.4225, 0.7856], ["Cl", "9b", 0.068, 0.6355, 0.2821]], "relaxed_in": "r²SCAN+rVV10", "starting_structure": "a calculated one from the Alexandria database"}, "values": {"refractive_index_at_long_wavelengths": 2.21, "electronic_permittivity": 4.88, "refractive_index_at_589_nm": 2.35, "refractive_index_at_589_nm_by_polarisation": {"across c": 2.29, "along c": 2.47}, "birefringence_at_long_wavelengths": 0.11, "birefringence_at_589_nm": 0.18, "abbe_number": 10, "onset_of_direct_absorption_at_1_per_μm_eV": 3.19, "onset_above_band_gap_eV": 0.17, "onset_of_direct_absorption_at_10_per_μm_eV": 3.23, "direct_absorption_at_589_nm_per_μm": 0, "efficiency_of_an_ideal_solar_cell_0.5_μm_thick_by_direct_absorption_percent": 2.7}, "ground_state": {"method": "r²SCAN+rVV10", "program": "dft", "energy_above_hull_meV_per_atom": 63, "magnetic_order": "none"}, "notes_on_the_results": {"notes": ["Every transition is moved up by 0.44 eV, which without the coupling would make the least direct gap 3.54 eV, as in HSE06. The coupling narrows r²SCAN's least direct gap by 0.35 eV, to 2.75 eV, which the shift makes 3.19 eV. It narrows r²SCAN's band gap by 0.43 eV, and the same change turns the 3.45 eV in HSE06 into 3.02 eV.", "Up to 10 eV, the mean ε₂, smoothed by 0.1 eV, has peaks of 2.7 at 3.4 eV and 8.2 at 6.0 eV.", "Sunlight (AM1.5G) offers 1.8 mA/cm² above the band gap of 3.02 eV, of which a film 500 nm thick on a mirror, with no reflection at its front, absorbs 1.1 by direct transitions. With only the radiative loss of a perfect absorber with that gap, a film's efficiency would be 2.7%.", "Without the coupling, by the same functional and shift, absorption would reach 1 per μm at 3.54 eV, which is 0.09 eV above its band gap of 3.45 eV; the index at 589 nm would be 2.31; the Abbe number would be 12.3; a film's efficiency would be 1.1%.", "The remaining notes are on the crystal's structure and ground state.", "The crystal's relaxation moved far from the starting structure."]}, "run_times": {"this_property": ["r²SCAN single point, 2 runs (10 atoms): 8 s (50 k-points) and 22 s (162 k-points) on 4 vCPUs (Intel Xeon).", "r²SCAN single point with band energies, 2 runs (10 atoms, 50 k-points): 20 s (bands at 26 k-points) and 32 s (bands at 53 k-points) on 4 vCPUs (Intel Xeon).", "HSE06 single point with band energies (10 atoms, 50 k-points, bands at 3 k-points): 40 s on 16 vCPUs (Intel Xeon).", "r²SCAN+SOC single point with band energies (10 atoms, 50 k-points, with a search for the band edges over many further k-points): 15 s on 16 vCPUs (Intel Xeon).", "r²SCAN+SOC single point with independent-particle optics (10 atoms, 81 k-points, 2,187-point k-mesh for the optics, 200 bands): 14 min on 16 vCPUs (Intel Xeon).", "r²SCAN single point with independent-particle optics (10 atoms, 81 k-points, 2,187-point k-mesh for the optics, 100 bands): 85 s on 16 vCPUs (Intel Xeon).", "r²SCAN single point with independent-particle optics (10 atoms, 4×4×4 k-mesh, 100 bands, k·p interpolation between the k-points): 65 s on 4 vCPUs (Intel Xeon).", "Together these used 4.4 vCPU-hours."]}}